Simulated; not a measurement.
{"formula": "Li4Ho3TmS8", "space_group": "R-3m", "property": "refractive index and optical absorption", "method": {"name": "r²SCAN by independent particles, moved to HSE06's gap, without excitons, local fields, phonons or spin–orbit coupling", "program": "our DFT code", "known_error": "We have no test with 4f electrons held in the core, and in our tests on 54 other crystals with direct gaps over 1.2 eV, it missed the refractive index measured below the gap by 3% on average."}, "notes": ["The 4f electrons of Ho and Tm are held in the core, so every transition from or to them is missing, and the real crystal can absorb light below these onsets.", "The onsets share the error of HSE06's gap. In our tests on six semiconductors with 4f electrons in the core, HSE06's gap was narrower than the measured one, mostly an edge of absorption, by 0.35 eV on average and by up to 0.6.", "The remaining notes are on the crystal's structure and ground state.", "Ho and Tm are calculated as trivalent, with their 4f electrons held in the core, so those moments and levels are left out. Their PAW files are pslibrary's, regenerated with an added f projector that was set by agreement with VASP.", "Tm's empty 4f level may really lie below the conduction band, and narrow the gap.", "The gap in r²SCAN is usually too narrow, unless a real 4f level lies inside it."], "values": {"refractive_index_at_long_wavelengths": 2.32, "electronic_permittivity": 5.4, "refractive_index_at_589_nm": 2.44, "refractive_index_at_589_nm_by_polarisation": {"across c": 2.48, "along c": 2.36}, "birefringence_at_long_wavelengths": 0.096, "birefringence_at_589_nm": 0.118, "abbe_number": 15, "onset_of_direct_absorption_at_1_per_μm_eV": 3.92, "onset_above_band_gap_eV": 1.03, "onset_of_direct_absorption_at_10_per_μm_eV": 3.98, "direct_absorption_at_589_nm_per_μm": 0, "efficiency_of_an_ideal_solar_cell_0.5_μm_thick_by_direct_absorption_percent": 0.1}, "structure": {"cell": {"a": 7.748, "c": 18.477}, "sites": [["Li", "3a", 0, 0, 0], ["Li", "9e", 0.5, 0, 0], ["Ho", "9d", 0.5, 0, 0.5], ["Tm", "3b", 0, 0, 0.5], ["S", "6c", 0, 0, 0.2496], ["S", "18h", 0.1656, 0.8344, 0.5826]], "relaxed_in": "r²SCAN", "starting_structure": "a calculated one from the Alexandria database"}, "ground_state": {"method": "r²SCAN", "program": "our DFT code", "energy_above_hull_meV_per_atom": 0, "magnetic_order_without_4f_moments": "none"}, "notes_on_the_results": {"notes": ["Every transition is moved up by 0.51 eV, which makes the least direct gap 2.90 eV, as in HSE06. That is also its band gap, to within 0.02 eV. The calculated cell is nearly 4 copies of a smaller one, whose bands it folds together, so the least direct gap here may be an indirect gap of that smaller cell.", "The transition across r²SCAN's least direct gap, at Γ in this cell's folded zone, is forbidden or nearly so: its Kane energy 2|p|²/m is under 0.01 eV. The first transition at that point whose mean Kane energy is 1 eV or more lies 1.06 eV higher.", "Direct absorption that is under 1 per μm, but can still matter in a thick piece, begins at the least direct gap of 2.90 eV.", "The polarisations' onsets lie close together: their spread, from where one reaches 1 per μm to where all do, is 0.02 eV.", "Up to 10 eV, the mean ε₂, smoothed by 0.1 eV, has peaks of 9.7 at 4.7 eV and 9.9 at 7.1 eV.", "Sunlight (AM1.5G) offers 2.5 mA/cm² above the band gap of 2.89 eV, of which a film 500 nm thick on a mirror, with no reflection at its front, absorbs 0.0. With only the radiative loss of a perfect absorber with that gap, a film's efficiency would be 0.1%."]}, "run_times": {"this_property": ["Our DFT code, HSE06 single point with band energies (16 atoms, 3×3×3 k-mesh, bands at 3 k-points): 46 s on 16 vCPUs (AMD EPYC).", "Our DFT code, r²SCAN single point with independent-particle optics (16 atoms, 4×4×4 k-mesh, 134 bands, k·p interpolation between the k-points): 65 s on 4 vCPUs (Intel Xeon).", "Our DFT code, r²SCAN single point with independent-particle optics (16 atoms, 4×4×4 k-mesh, 1 k-point for the optics, 46 empty bands): 16 s on 4 vCPUs (Intel Xeon).", "Together these used 18 vCPU-minutes."]}}